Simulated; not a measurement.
{"formula": "Sr3Pd7B2", "space_group": "R-3m", "property": "Bader charges", "method": {"name": "r²SCAN, with Bader's analysis of the density", "program": "our DFT code", "known_error": "In our tests on over 100 crystals, our DFT code's and VASP's mean charges of an element differed by 0.01 e in the median, and by about 0.3 e at most, in perchlorates, where our DFT code's match a calculation with all the electrons."}, "notes": ["Sites are numbered by element in the order of the structure's list, and are given only where an element's atoms differ by 0.05 e or more.", "A Bader charge is not an oxidation state: in a salt it's usually smaller, and in an alloy it also counts how the atoms share the space.", "Our own script averages the atoms' charges, and gives any maximum of the density on a bond between two like atoms of a non-metal or metalloid to those atoms.", "Electrons between the atoms, as in an electride, count as an atom's unless the density has a maximum there."], "structure": {"cell": {"a": 5.605, "c": 23.296}, "sites": [["Sr", "3a", 0, 0, 0], ["Sr", "6c", 0, 0, 0.1442], ["Pd", "3b", 0, 0, 0.5], ["Pd", "18h", 0.1654, 0.8346, 0.3962], ["B", "6c", 0, 0, 0.3314]], "relaxed_in": "r²SCAN", "starting_structure": "a calculated one, made by putting other elements into a structure from the Materials Project or the Crystallography Open Database and relaxing it with the learned potential PET-OMat"}, "values": {"mean_charges_e": {"Sr": 1.33, "Pd": -0.59, "B": 0.08}, "charges_of_unlike_sites_e": {"Sr1": 1.37, "Sr2": 1.31, "Pd1": -0.8, "Pd2": -0.56}, "mean_basin_volumes_Å3": {"Sr": 17.9, "Pd": 20.3, "B": 7.6}}, "ground_state": {"method": "r²SCAN", "program": "our DFT code", "energy_above_hull_meV_per_atom": 3, "magnetic_order": "none"}, "run_times": {"this_property": ["Our DFT code, r²SCAN single point with Bader charges (12 atoms, 500 k-points): 36 s on 4 vCPUs (AMD EPYC)."]}}